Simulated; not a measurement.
{"property": "hyperfine couplings of a paramagnetic defect, as ESR and ENDOR would see them", "host": "θ-Al₂O₃", "formula": "Al2O3", "defect": "a vacancy of O next to a vacancy of O", "symbol": "v_O–v_O", "charge": 1, "spin_S": "1/2", "lies_on": "site 1 of O's 3 kinds (3 Al at a mean 1.83 Å in the crystal) and site 3 of O's 3 kinds (3 Al at a mean 1.79 Å in the crystal)", "method": "Every coupling is calculated by DFT, and not measured, in the plane-wave PAW program VASP 6.6.1 (a patched build), with the tensors as in Szász, Hornos, Marsman and Gali (Phys. Rev. B 88, 075202). Each is under its method's name: the screened hybrid HSE06; DD-PBE0, an unscreened hybrid with a share of 1/ε∞ = 0.332 of exact exchange (with ε∞ from r²SCAN in our DFT code); the meta-GGA r²SCAN; or the GGA PBEsol. With less exact exchange a trapped carrier tends to spread further. The cell has 190 sites, on r²SCAN's lattice from our DFT code, with the Γ point alone, a cutoff of 400 eV and the PAW files Al_GW and O. The starting structure and the spin came from an earlier search over sites, shapes and spins, in r²SCAN and HSE06 in our DFT code. HSE06 relaxed it at that spin, aiming at forces under 0.05 eV/Å. Each method was then made self-consistent at that one structure and spin, from HSE06's orbitals. The contact term includes VASP's perturbative term for the core's polarisation at O, which VASP finds with a GGA's potential in every method. It leaves out the frozen core's polarisation at Al. The calculation is scalar-relativistic, with no spin–orbit coupling, and so has no g shift and no orbital term. It has no vibrations either. Nuclear spins, moments and abundances are from EasySpin's table, after Stone (IAEA INDC(NDS)-0658 and 0650).", "lab_check": "For nuclei other than transition-metal guests' own, the method passed its check against 73 measured couplings of 45 centres: HSE06's median error in a coupling's size was 7%, with 65 within 30%. DD-PBE0's was 7%, r²SCAN's 10% and PBEsol's 19%. HSE06's median error in 16 measured quadrupole couplings' sizes was 8%, and 58 of 71 centres had the point group of their source's model. Signs weren't checked, and many of the measured values were read from abstracts or from others' tables. Another 8 measured centres have no finished calculation.", "known_error": "In tests in HSE06 on a few centres, the largest coupling of the atom with the most spin changed by up to 7% in a cell twice as large (5 centres, in SiC, AlN, Si₃N₄ and HfO₂), by up to 3% with a higher cutoff and finer grids (9 centres), and by under 1% when relaxed further (10). In the first two of those tests, weaker couplings changed by up to 11% and 6%. All of those were at the Γ point. For five more centres in smaller cells of InGaZnO₄, In₂O₃ and ZnO, three of them at a mean-value point, the higher cutoff and finer grids changed none by over 4%. In narrower gaps the spin reaches further, and the errors are larger: for Se⁺ in Si, in PBEsol, 512 sites on a mesh changed the nearest Si's coupling by about 20%, and a weaker one by over a factor of two. Each PAW file was tested on a few small radicals or free ions, against all-electron X2C in PySCF in the same functional, with the coupling's operator by our own code. Each isotope below has VASP's error in a for the worst test with s-like spin, and for the worst with pure p or d spin, whose a comes from polarisation alone, where there was such a test. Those errors are percentages of the all-electron HSE06 value, and a positive one lies on the side away from zero. With p or d spin, much of r²SCAN's and PBEsol's difference from HSE06 in a is this error in the core's treatment, so b and the atoms' spins compare the functionals more fairly. The field gradients weren't tested in that way. Quadrupole couplings of B, Zn, Ga, Ge and In may be somewhat off. Searching 61 defects again, with three times the random moves, found a lower state at 7 of their 183 stable charges (4%).", "definitions": "Couplings are for H = S·A·I, with the state's whole spin S, and include the sign of the isotope's magnetic moment. The isotropic part a is the contact term. The axial part b is half of the dipolar principal value of largest size, so an axial tensor has a + 2b along its axis and a − b across it. At g = 2, 28.0 MHz splits a line by 1 mT. Vzz is the electric field gradient's principal value of largest size, and η is |Vxx − Vyy|/|Vzz|. In the methods other than HSE06, b and Vzz are from the principal values whose axes lie nearest to HSE06's. An atom's spin is the net spin, in electrons, of all the space that is nearer to it than to any other atom, so a vacancy's is shared among its neighbours. The parts by angular momentum are those within its PAW sphere, which misses much of a diffuse orbital and can take in some of a neighbour's. Places are in Å from the defect's middle. They and the axes are in the Cartesian frame of the primitive cell below. A small v is a vacancy.", "notes": ["In the search this charge was never the lowest, at any Fermi level in the gap, so it would be seen only out of equilibrium, as after light or irradiation.", "The quadrupole coupling of Al may be somewhat too small, through its PAW file."], "structure_in_HSE06": {"in_words": "A 3-fold site of O is empty. A 3-fold site of O is empty. The two empty sites are 2.81 Å apart.", "atoms_as_element_x_y_z_spin": ["Al -0.24 -0.57 0.77 0.29", "Al -0.27 2.05 0.68 0.08", "Al 2.65 0.73 1.35 0.05", "Al -0.33 0.85 -2.23 0.14", "Al -0.32 -2.30 -2.25 0.14", "O -0.19 -0.73 -3.42 0.03"]}, "spin_on_all_atoms_by_element": {"HSE06": {"Al": 0.72, "O": 0.28}, "DD-PBE0": {"Al": 0.72, "O": 0.28}, "r²SCAN": {"Al": 0.71, "O": 0.29}, "PBEsol": {"Al": 0.7, "O": 0.3}}, "isotopes": {"²⁷Al": {"I": "5/2", "γ/2π_MHz/T": 11.103, "Q_barn": 0.1466, "natural_abundance_percent": 100.0, "tests_on_radicals": {"with s-like spin": {"all_electron_a_in_HSE06_MHz": 640, "VASP's_error_percent": {"HSE06": -1, "r²SCAN": -5, "PBEsol": 0}}, "with pure p spin": {"all_electron_a_in_HSE06_MHz": -118, "VASP's_error_percent": {"HSE06": 4, "r²SCAN": 11, "PBEsol": -4}}, "VASP's_error_in_b_in_HSE06_percent": 0}}, "¹⁷O": {"I": "5/2", "γ/2π_MHz/T": -5.774, "Q_barn": -0.0256, "natural_abundance_percent": 0.038, "tests_on_radicals": {"with s-like spin": {"all_electron_a_in_HSE06_MHz": -275, "VASP's_error_percent": {"HSE06": 3, "r²SCAN": 15, "PBEsol": 6}}, "with pure p spin": {"all_electron_a_in_HSE06_MHz": -58.8, "VASP's_error_percent": {"HSE06": 5, "r²SCAN": 69, "PBEsol": 19}}, "VASP's_error_in_b_in_HSE06_percent": 2}}}, "about_the_shells": "No symmetry was imposed on the runs. The approximate point group has those of the crystal's operations that keep the nearby atoms within 0.07 Å (0.2 Å in a flexible network, if its bonds match), and the main spins and their couplings within 15%, in HSE06 or on a mesh if one was run. Spins and tensors are averaged over it, since the supercell and its k-point often have less symmetry than the defect. Where they split like nuclei by more than that, the group found is too low. A shell is the nuclei of one element that lie about as far from the defect's middle and whose principal values match within about 5% of the largest, by symmetry or by chance. Its values are their mean, and its place, neighbours and axis are those of one of them. Only the defect's own atoms, those with the most spin and the most strongly coupled are given, and none that lies nearly as close to the defect's image in the next cell. The values are for one frozen structure, whose spin can be gathered on fewer atoms than ESR finds. A real centre that hops or tunnels between like distortions shows their average, and one on another of the host's sites may differ.", "approximate_point_group": "C1", "shells": [{"nucleus": "²⁷Al", "count": 1, "place_Å": "-0.27 2.05 0.68", "from_the_nearest_atom_with_the_most_spin_Å": 2.62, "neighbours": "3 O at 1.77 to 1.82 Å", "spin_on_each_atom": {"HSE06": 0.082, "DD-PBE0": 0.082, "r²SCAN": 0.081, "PBEsol": 0.085}, "spin_in_its_sphere_in_HSE06": {"s": 0.014, "p": 0.016, "d": 0.001}, "isotropic_a_MHz": {"HSE06": 129, "DD-PBE0": 129, "r²SCAN": 128, "PBEsol": 132}, "axial_b_MHz": {"HSE06": 7.95, "DD-PBE0": 8.03, "r²SCAN": 8.13, "PBEsol": 7.6}, "principal_values_in_HSE06_MHz": [145, 122, 120], "axis_of_b_in_HSE06": "-0.66 0.68 -0.32", "quadrupole_coupling_eQVzz/h_MHz": {"HSE06": 9.87, "DD-PBE0": 9.94, "r²SCAN": 9.54, "PBEsol": 9.58}, "η_in_HSE06": 0.13}, {"nucleus": "²⁷Al", "count": 1, "place_Å": "-0.33 0.85 -2.23", "from_the_nearest_atom_with_the_most_spin_Å": 3.32, "neighbours": "5 O at 1.84 to 1.98 Å", "spin_on_each_atom": {"HSE06": 0.137, "DD-PBE0": 0.137, "r²SCAN": 0.135, "PBEsol": 0.13}, "spin_in_its_sphere_in_HSE06": {"s": 0.009, "p": 0.016, "d": 0.007}, "isotropic_a_MHz": {"HSE06": 76.9, "DD-PBE0": 74.3, "r²SCAN": 79.9, "PBEsol": 86.7}, "axial_b_MHz": {"HSE06": 7.58, "DD-PBE0": 7.54, "r²SCAN": 7.52, "PBEsol": 7.47}, "principal_values_in_HSE06_MHz": [92.0, 69.4, 69.2], "axis_of_b_in_HSE06": "0.15 0.73 -0.67", "quadrupole_coupling_eQVzz/h_MHz": {"HSE06": 8.56, "DD-PBE0": 8.65, "r²SCAN": 8.06, "PBEsol": 8.26}, "η_in_HSE06": 0.28}, {"nucleus": "²⁷Al", "count": 1, "place_Å": "-0.32 -2.30 -2.25", "from_the_nearest_atom_with_the_most_spin_Å": 3.48, "neighbours": "5 O at 1.84 to 1.96 Å", "spin_on_each_atom": {"HSE06": 0.139, "DD-PBE0": 0.139, "r²SCAN": 0.138, "PBEsol": 0.134}, "spin_in_its_sphere_in_HSE06": {"s": 0.007, "p": 0.015, "d": 0.007}, "isotropic_a_MHz": {"HSE06": 67.1, "DD-PBE0": 63.5, "r²SCAN": 71.1, "PBEsol": 78.6}, "axial_b_MHz": {"HSE06": 7.29, "DD-PBE0": 7.18, "r²SCAN": 7.29, "PBEsol": 7.37}, "principal_values_in_HSE06_MHz": [81.6, 59.8, 59.7], "axis_of_b_in_HSE06": "-0.17 0.72 0.68", "quadrupole_coupling_eQVzz/h_MHz": {"HSE06": 8.53, "DD-PBE0": 8.64, "r²SCAN": 7.98, "PBEsol": 8.21}, "η_in_HSE06": 0.23}, {"nucleus": "²⁷Al", "count": 1, "role": "the one with the most spin in HSE06", "place_Å": "-0.24 -0.57 0.77", "neighbours": "2 O at 1.78 to 1.81 Å", "spin_on_each_atom": {"HSE06": 0.29, "DD-PBE0": 0.291, "r²SCAN": 0.284, "PBEsol": 0.281}, "spin_in_its_sphere_in_HSE06": {"p": 0.055, "d": 0.007}, "isotropic_a_MHz": {"HSE06": -9.55, "DD-PBE0": -16.5, "PBEsol": 30.4}, "axial_b_MHz": {"HSE06": 27.3, "DD-PBE0": 27.6, "r²SCAN": 27.4, "PBEsol": 25.6}, "principal_values_in_HSE06_MHz": [45.1, -41.8, -32.0], "axis_of_b_in_HSE06": "0.42 0.31 0.85", "quadrupole_coupling_eQVzz/h_MHz": {"HSE06": 16.3, "DD-PBE0": 16.3, "r²SCAN": 15.7, "PBEsol": 16.0}, "η_in_HSE06": 0.97}, {"nucleus": "²⁷Al", "count": 1, "place_Å": "2.65 0.73 1.35", "from_the_nearest_atom_with_the_most_spin_Å": 3.23, "neighbours": "5 O at 1.83 to 1.96 Å", "spin_on_each_atom": {"HSE06": 0.054, "DD-PBE0": 0.054, "r²SCAN": 0.058, "PBEsol": 0.051}, "spin_in_its_sphere_in_HSE06": {"s": 0.004, "p": 0.007, "d": 0.003}, "isotropic_a_MHz": {"HSE06": 31.3, "DD-PBE0": 30.1, "r²SCAN": 35.9, "PBEsol": 34.9}, "axial_b_MHz": {"HSE06": 3.35, "DD-PBE0": 3.32, "r²SCAN": 3.62, "PBEsol": 3.3}, "principal_values_in_HSE06_MHz": [38.1, 28.1, 27.9], "axis_of_b_in_HSE06": "0.99 0.00 0.10", "quadrupole_coupling_eQVzz/h_MHz": {"HSE06": 7.47, "DD-PBE0": 7.62, "r²SCAN": 6.9, "PBEsol": 6.99}, "η_in_HSE06": 0.47}, {"nucleus": "¹⁷O", "count": 1, "place_Å": "-0.19 -0.73 -3.42", "from_the_nearest_atom_with_the_most_spin_Å": 4.19, "neighbours": "4 Al at 1.84 to 1.99 Å", "spin_on_each_atom": {"HSE06": 0.029, "DD-PBE0": 0.029, "r²SCAN": 0.03, "PBEsol": 0.03}, "spin_in_its_sphere_in_HSE06": {"s": 0.003, "p": 0.016}, "isotropic_a_MHz": {"HSE06": -29.3, "DD-PBE0": -29.2, "r²SCAN": -31.5, "PBEsol": -29.3}, "core's_part_of_a_in_HSE06_MHz": 2.31, "axial_b_MHz": {"HSE06": -3.61, "DD-PBE0": -3.66, "r²SCAN": -3.97, "PBEsol": -3.45}, "principal_values_in_HSE06_MHz": [-36.5, -25.8, -25.7], "axis_of_b_in_HSE06": "-0.03 0.01 1.00", "quadrupole_coupling_eQVzz/h_MHz": {"HSE06": -1.77, "DD-PBE0": -1.78, "r²SCAN": -1.8, "PBEsol": -1.68}, "η_in_HSE06": 0.7}, {"nucleus": "¹⁷O", "count": 1, "place_Å": "1.46 -2.17 -1.80", "from_the_nearest_atom_with_the_most_spin_Å": 3.47, "neighbours": "3 Al at 1.76 to 1.84 Å", "spin_on_each_atom": {"HSE06": 0.024, "DD-PBE0": 0.024, "r²SCAN": 0.024, "PBEsol": 0.024}, "spin_in_its_sphere_in_HSE06": {"s": 0.002, "p": 0.011}, "isotropic_a_MHz": {"HSE06": -15.7, "DD-PBE0": -16.0, "r²SCAN": -17.0, "PBEsol": -14.8}, "core's_part_of_a_in_HSE06_MHz": 1.68, "axial_b_MHz": {"HSE06": -2.54, "DD-PBE0": -2.57, "r²SCAN": -2.88, "PBEsol": -2.46}, "principal_values_in_HSE06_MHz": [-20.8, -13.2, -13.2], "axis_of_b_in_HSE06": "0.77 -0.48 -0.42", "quadrupole_coupling_eQVzz/h_MHz": {"HSE06": 4.24, "DD-PBE0": 4.26, "r²SCAN": 4.1, "PBEsol": 4.0}, "η_in_HSE06": 0.33}, {"nucleus": "¹⁷O", "count": 1, "place_Å": "0.65 -2.10 0.97", "from_the_nearest_atom_with_the_most_spin_Å": 1.78, "neighbours": "3 Al at 1.76 to 1.88 Å", "spin_on_each_atom": {"HSE06": 0.028, "DD-PBE0": 0.028, "r²SCAN": 0.029, "PBEsol": 0.029}, "spin_in_its_sphere_in_HSE06": {"s": 0.002, "p": 0.018}, "isotropic_a_MHz": {"HSE06": -12.3, "DD-PBE0": -12.9, "r²SCAN": -14.7, "PBEsol": -10.1}, "core's_part_of_a_in_HSE06_MHz": 3.03, "axial_b_MHz": {"HSE06": -4.17, "DD-PBE0": -4.21, "r²SCAN": -4.49, "PBEsol": -4.06}, "principal_values_in_HSE06_MHz": [-20.7, -8.27, -8.02], "axis_of_b_in_HSE06": "0.47 -0.21 0.86", "quadrupole_coupling_eQVzz/h_MHz": {"HSE06": 4.16, "DD-PBE0": 4.18, "r²SCAN": 4.02, "PBEsol": 3.9}, "η_in_HSE06": 0.17}], "agreement_between_methods": {"about": "Each is against HSE06. The overlap is 1 − Σ|s − s′|/Σ(|s| + |s′|) over all atoms, and is 1 where their spins are the same. The counts and the mean are over the shells above that have a principal value of 5 MHz or more in HSE06, and the mean is of the changes' sizes, in the principal value whose axis lies nearest to that of HSE06's largest.", "DD-PBE0": {"overlap_of_the_atoms'_spins": 1.0, "shells_with_the_same_sign_of_a": "8 of 8", "same_strongest_shell": true, "mean_change_in_the_largest_principal_value_percent": 4}, "r²SCAN": {"overlap_of_the_atoms'_spins": 0.99, "shells_with_the_same_sign_of_a": "7 of 8", "same_strongest_shell": true, "mean_change_in_the_largest_principal_value_percent": 11}, "PBEsol": {"overlap_of_the_atoms'_spins": 0.98, "shells_with_the_same_sign_of_a": "7 of 8", "same_strongest_shell": true, "mean_change_in_the_largest_principal_value_percent": 17}}, "host_crystal": {"space_group": "C2/m", "primitive_cell_Å": ["0.0000 2.9100 0.0000", "-1.3533 0.0000 5.4554", "5.9045 -1.4550 -0.0128"], "supercell_matrix": [[4, -1, 0], [1, -1, -2], [3, 2, 1]], "nearest_image_Å": 12.9}, "run_times": ["a rough start in PBEsol or PBEsol+U, an HSE06 relaxation, and the couplings in HSE06 and then in the three other methods, in VASP (188 atoms): 3,129 s on 16 vCPUs (Intel Xeon)."]}